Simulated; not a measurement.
{"formula": "CsRhCdH6", "space_group": "P312", "property": "relaxed structure and formation energy", "method": {"name": "r²SCAN", "program": "dft", "known_error": "On compounds other than oxides and halides in our tests, it missed measured formation enthalpies by 0.06 eV per atom and volumes by 1.6% on average. Its competing phases and elements may have used any of our builds. Put on one zero, their energies agreed within 0.13 meV per atom in nine of ten, but about one magnetic run in fifty ended in another state."}, "notes": ["A learned potential took the relaxation's first steps, and DFT finished it. No distortion of lower symmetry was looked for, except any that an order of spins or orbitals brings, so the crystal may be unstable against one.", "The hull is built from a list of measured and predicted phases of these elements, in the same method. Most of those were relaxed by a learned potential and then loosely by DFT, which in a few left the potential's cell as it was.", "In our tests the cohesive energies of 22 transition metals missed by 0.4 eV per atom on average, and a compound carries its elements' errors in proportion.", "The formation energy leaves out zero-point energy, which matters with so much hydrogen.", "The formation energy is relative to bcc Cs, fcc Rh, hcp Cd and H₂ molecules.", "Our list of phases has no other structure of this formula, so none was compared.", "The gap in r²SCAN is typically 20 to 30% too narrow, by our tests."], "structure": {"cell": {"a": 4.9, "c": 6.475}, "sites": [["Cs", "1a", 0, 0, 0], ["Rh", "1d", "1/3", "2/3", 0.5], ["Cd", "1f", "2/3", "1/3", 0.5], ["H", "6l", 0.0703, 0.3971, 0.3432]], "relaxed_in": "r²SCAN", "before_relaxation": {"source": "a calculated one from the Alexandria database", "space_group": "P312", "cell": {"a": 4.921, "c": 6.391}, "sites": [["Cs", "1a", 0, 0, 0], ["Rh", "1d", "1/3", "2/3", 0.5], ["Cd", "1f", "2/3", "1/3", 0.5], ["H", "6l", 0.0717, 0.3971, 0.3383]]}}, "values": {"formation_energy_eV_per_atom": -0.226, "energy_above_hull_meV_per_atom": 0, "cohesive_energy_eV_per_atom": 2.58, "band_gap_eV": 2.75, "gap_is_direct": false, "least_direct_gap_eV": 3.25, "density_g_per_cm3": 4.37, "volume_Å3_per_atom": 14.96, "magnetic_order": "none", "dimensions_of_bonding": 3, "is_polar": false, "nearest_neighbours_Å": {"Rh–H": 1.65, "Cd–H": 2.1, "Cs–H": 2.86}, "neighbours": {"Cs": "6 H at 2.86 Å", "Rh": "6 H at 1.65 Å and 3 Cd at 2.83 Å [RhH₆ octahedron, angles 86 to 95°]", "Cd": "6 H at 2.10 Å and 3 Rh at 2.83 Å [CdH₆ octahedron, angles 71 to 99°]", "H": "1 Rh at 1.65 Å, 1 Cd at 2.10 Å and 1 Cs at 2.86 Å"}, "lowest_mixture_of_other_formulas": [{"formula": "Cs3Rh2H9", "space_group": "P6_3/mmc", "share_of_atoms": 0.518, "formation_energy_eV_per_atom": -0.351, "structure_is_from": "Alexandria"}, {"formula": "H2", "share_of_atoms": 0.333}, {"formula": "Rh2Cd5", "space_group": "Pbam", "share_of_atoms": 0.108, "formation_energy_eV_per_atom": -0.203, "structure_is_from": "OQMD"}, {"formula": "Rh2Cd11", "space_group": "I-43m", "share_of_atoms": 0.04, "formation_energy_eV_per_atom": -0.14, "structure_is_by_analogy": true}], "energy_above_that_mixture_meV_per_atom": -16}, "notes_on_the_results": {"notes": ["Through its 6 H, Rh shares edges with 3 Cd. Through its 6 H, Cd shares edges with 3 Rh. That count leaves out Cs.", "The relaxed crystal is itself among the listed phases, one from Alexandria.", "No moments survive from a start with parallel spins.", "The band gap is indirect, from a point near k = (0, 0, 0.3) to a point near k = (0.33, 0.33, 0.26). The least direct gap lies at a point near k = (0.33, 0.33, 0.26). Here k is in the reciprocal axes of the conventional cell."]}, "run_times": {"relaxation_and_ground_state": ["The learned potential PET-MAD, first guess at the structure, which DFT may not use (9 atoms): 10 s on 4 vCPUs (AMD EPYC).", "r²SCAN single point, 2 runs (9 atoms): 10 s (81 k-points, spin-polarised) and 11 s (294 k-points) on 4 vCPUs (AMD EPYC).", "r²SCAN relaxation (9 atoms, 81 k-points, 6 steps): 14 s on 4 vCPUs (AMD EPYC).", "r²SCAN single point with band energies, 3 runs (9 atoms, 81 k-points): from 7 s (bands at 7 k-points) to 12 s (bands at 71 k-points) on 4 vCPUs (AMD EPYC), summing to 27 s.", "Together these used 4.8 vCPU-minutes."]}}